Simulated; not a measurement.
{"formula": "SnSe", "space_group": "Pnma", "property": "relaxed structure and ground state", "method": {"name": "optB88-vdW", "program": "VASP 6.6.1", "in_general": "The crystal is relaxed with density functional theory in VASP, a plane-wave PAW code, using optB88-vdW, a nonlocal van der Waals functional, with spin. DFT starts from a learned potential's guess (PET-MAD or PET-OMat) where that lies near the starting structure, and from the starting structure too where the guess goes far. A few collinear magnetic orders are tried wherever a moment survives, and the relaxation keeps the starting symmetry unless such an order lowers it. All this is at 0 K, for perfectly ordered crystals, without zero-point energy, spin–orbit coupling or a Hubbard U. VASP gives the energies, forces and stresses, and our own optimiser moves the atoms and the cell, with the stress corrected for the finite cutoff."}, "values": {"volume_Å3_per_atom": 28.11, "density_g_per_cm3": 5.84, "formation_energy_eV_per_atom": -0.481, "band_gap_eV": 0.62, "least_direct_gap_eV": 0.9, "magnetic_order": "none"}, "structure": {"cell": {"a": 11.757, "b": 4.208, "c": 4.545}, "sites": [["Sn", "4c", 0.1203, 0.25, 0.1155], ["Se", "4c", 0.3553, 0.25, 0.0262]], "relaxed_in": "optB88-vdW", "starting_structure": "a calculated one from the Materials Project", "before_relaxation": {"space_group": "Pnma", "cell": {"a": 11.664, "b": 4.126, "c": 4.701}, "sites": [["Sn", "4c", 0.1188, 0.25, 0.1234], ["Se", "4c", 0.3514, 0.25, 0.0092]]}}, "notes_on_the_results": {"notes": ["Relaxed SnSe: space group Pnma, 8 atoms in the primitive cell, 28.11 Å³ per atom, 5.84 g/cm³", "Neighbours: Sn has 6 Se (3 at 2.79 to 2.83 and 3 at 3.42 to 3.52 Å) [SnSe₃ trigonal pyramid]. Se has 6 Sn (3 at 2.79 to 2.83 and 3 at 3.42 to 3.52 Å). The shortest Sn–Sn distance is 3.68 Å.", "The strongest bonds, judged by their lengths, form layers, and the shortest contact between those is Sn–Se at 3.52 Å.", "Formation energy: −0.481 eV per atom, from grey Sn (space group Fd-3m) and trigonal Se (space group P3_121).", "Magnetism: no moments survive from a start with parallel spins.", "Band gap (optB88-vdW): 0.62 eV, indirect, from a point near k = (0, 0, 0.36) to a point near k = (0, 0.35, 0). The least direct gap is 0.90 eV, at a point near k = (0, 0.33, 0). Here k is in the reciprocal axes of the conventional cell."]}, "run_times": {"this_calculation": ["VASP, optB88-vdW single point (8 atoms, 24 k-points, spin-polarised, light settings): 57 s on 16 vCPUs (AMD EPYC).", "The learned potential PET-OMat, finite-difference Hessian to precondition DFT's relaxation, 2 runs (8 atoms): 12 to 13 s each on 4 vCPUs (AMD EPYC).", "VASP, optB88-vdW relaxation, 2 runs (8 atoms, 5 steps): 2.9 min (48 k-points) and 3.6 min (100 k-points) on 16 vCPUs (AMD EPYC).", "VASP, optB88-vdW single point with band energies (8 atoms, 100 k-points, bands at 168 k-points): 2.3 min on 16 vCPUs (AMD EPYC).", "Together these used 2.6 vCPU-hours."]}}